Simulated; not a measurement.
{"material": "monolayer MoSe₂ on Ti₂CCl₂", "family": "contacts to monolayer semiconductors", "design": {"channel": "MoSe2", "contact": "Ti2CCl2", "face": null}, "system": "monolayer MoSe₂ on Ti₂CCl₂", "channel": "MoSe₂", "contact": "Ti₂CCl₂", "contact_structure": "chlorine-ended MXene", "contact_face": "(0001)", "method": "One unstrained sheet on a slab of the contact, relaxed in r²SCAN+rVV10 by our DFT code, with 0.1 eV of Gaussian smearing, from a structure that the learned potential PET-MAD had chosen and relaxed. The free sheet's HSE06 band edges, with spin–orbit shifts from r²SCAN in VASP, are placed by the electrostatic potential at the sheet's innermost atoms. The values are the cells' weighted mean.", "check_against_measurements": {"summary": "Against published spectra of 18 monolayers on clean conductors (such as those of Bruix et al.), hole barriers were 0.20 eV off (root mean square, and 0.64 at worst), and the change from one channel to another 0.13 eV off, while three monolayer transistors' electron barriers (Xing et al. and Liu et al.) were 0.16 to 0.63 eV under the calculated ones. The change from one contact to another is much less sure: in those spectra it was 0.23 eV off, no better than predicting no change (0.20), and in devices, mostly of thicker flakes that were calculated as one sheet, it was 0.34 eV off against 0.42, a gain that rests on one laboratory's series, with only 5 of 14 large calculated changes measured at half their size or more. One more measured contact gave no result, as its relaxation didn't settle. A later comparison, with one spectrum each of MoSSe, WSSe, PtTe₂, phosphorene, arsenene and PbI₂ (such as that of Sakano et al.), was worse: their hole barriers were 0.38 eV off (0.73 for phosphorene), and a change of channel 0.41 eV, against 0.73 for predicting none. Beyond those, only the dichalcogenides of Mo and W, PtSe₂, InSe and GaSe were compared. The other properties, the metallic compounds and most of the other contacts weren't.", "properties": {"electron barrier": {"bar": "missed, with an error of 0.23 eV in a change of contact in spectra, against 0.20 for predicting no change, though it met the bar in devices and, over all the spectra, for a change of channel", "least_change_taken_as_resolved": "0.45 eV"}, "hole barrier": {"bar": "missed, with an error of 0.23 eV in a change of contact in spectra, against 0.20 for predicting no change, though it met the bar in devices and, over all the spectra, for a change of channel", "least_change_taken_as_resolved": "0.45 eV"}}, "failed": {"a barrier's change between two contacts, against spectra": "an error in a change of 0.23 eV, against a bar of 0.40 and 0.20 for predicting no change, though it beat that against devices"}}, "limits": "This is an ideal, clean and static contact to an undoped sheet, unlike a metal that is evaporated straight onto one. The free sheet's edges are moved rigidly, which leaves out the contact's screening of the gap and the mixing of their states. Barriers read from transistors can be far lower. Only pure Fe, Co and Ni have spin, and no charge density wave is looked for. The sheet can shift one thin slab's work function by up to about 0.3 eV.", "definitions": "The electron barrier is the sheet's conduction edge less the Fermi level, and the hole barrier the Fermi level less its valence edge. The spacing is between the two facing planes of atoms. The work of separation parts the two without letting either relax.", "free_sheet": {"structure": "2H", "lattice_A": [3.304, 3.304], "ionisation_energy_eV": 5.622, "electron_affinity_eV": 3.817}, "values": {"electron_barrier_eV": 0.914, "hole_barrier_eV": 0.891, "work_function_of_slab_underside_eV": 4.619, "vacuum_level_change_on_adding_sheet_eV": 0.117, "rigid_work_of_separation_J_per_m2": 0.282, "spacing_between_outer_planes_A": 3.373}, "cells": [{"contact_thickness": "2 layers", "contact_strains": [0.0276, 0.0276], "area_A2": 9.45, "weight": 0.315, "values": {"electron_barrier_eV": 1.117, "hole_barrier_eV": 0.688, "work_function_of_slab_underside_eV": 4.792, "vacuum_level_change_on_adding_sheet_eV": 0.148, "rigid_work_of_separation_J_per_m2": 0.3, "spacing_between_outer_planes_A": 3.237}, "largest_force_eV_per_A": 0.017, "structure_from_learned_potential": {"cell_A": [[3.304, 0.0, 0.0], [-1.652, 2.861, 0.0], [0.0, 0.0, 34.816]], "symbols": ["Mo", "Se", "Se", "Cl", "Ti", "C", "Ti", "Cl", "Cl", "Ti", "C", "Ti", "Cl"], "positions_A": [[1.645, -0.972, 26.161], [1.645, 0.935, 27.816], [1.646, 0.936, 24.507], [-0.001, -0.002, 21.137], [1.652, 0.952, 19.494], [-0.001, 1.906, 18.404], [-0.001, 0.001, 17.308], [1.652, 0.954, 15.673], [0.0, 0.0, 12.468], [1.652, 0.954, 10.827], [0.0, 1.907, 9.735], [0.0, 0.0, 8.639], [1.652, 0.954, 7.0]]}, "structure_after_dft": {"cell_A": [[3.304, 0.0, 0.0], [-1.652, 2.861, 0.0], [0.0, 0.0, 34.816]], "symbols": ["Mo", "Se", "Se", "Cl", "Ti", "C", "Ti", "Cl", "Cl", "Ti", "C", "Ti", "Cl"], "positions_A": [[1.65, -0.963, 25.995], [1.65, 0.944, 27.652], [1.65, 0.944, 24.338], [-0.0, -0.0, 21.101], [1.652, 0.954, 19.452], [0.0, 1.907, 18.383], [0.0, -0.0, 17.314], [1.652, 0.954, 15.665], [0.0, 0.0, 12.559], [1.652, 0.954, 10.91], [0.0, 1.907, 9.841], [0.0, 0.0, 8.772], [1.652, 0.954, 7.122]]}}, {"contact_thickness": "2 layers", "contact_strains": [-0.0127, -0.0127], "area_A2": 113.42, "weight": 0.685, "values": {"electron_barrier_eV": 0.821, "hole_barrier_eV": 0.984, "work_function_of_slab_underside_eV": 4.54, "vacuum_level_change_on_adding_sheet_eV": 0.103, "rigid_work_of_separation_J_per_m2": 0.274, "spacing_between_outer_planes_A": 3.436}, "largest_force_eV_per_A": 0.013, "structure_from_learned_potential": {"cell_A": [[0.0, 11.444, 0.0], [-9.911, -5.722, 0.0], [0.0, 0.0, 35.231]], "symbols": ["Mo", "Se", "Se", "Mo", "Se", "Se", "Mo", "Se", "Se", "Mo", "Se", "Se", "Mo", "Se", "Se", "Mo", "Se", "Se", "Mo", "Se", "Se", "Mo", "Se", "Se", "Mo", "Se", "Se", "Mo", "Se", "Se", "Mo", "Se", "Se", "Mo", "Se", "Se", "Cl", "Cl", "Cl", "Cl", "Cl", "Cl", "Cl", "Cl", "Cl", "Cl", "Cl", "Cl", "Cl", "Ti", "Ti", "Ti", "Ti", "Ti", "Ti", "Ti", "Ti", "Ti", "Ti", "Ti", "Ti", "Ti", "C", "C", "C", "C", "C", "C", "C", "C", "C", "C", "C", "C", "C", "Ti", "Ti", "Ti", "Ti", "Ti", "Ti", "Ti", "Ti", "Ti", "Ti", "Ti", "Ti", "Ti", "Cl", "Cl", "Cl", "Cl", "Cl", "Cl", "Cl", "Cl", "Cl", "Cl", "Cl", "Cl", "Cl", "Cl", "Cl", "Cl", "Cl", "Cl", "Cl", "Cl", "Cl", "Cl", "Cl", "Cl", "Cl", "Cl", "Ti", "Ti", "Ti", "Ti", "Ti", "Ti", "Ti", "Ti", "Ti", "Ti", "Ti", "Ti", "Ti", "C", "C", "C", "C", "C", "C", "C", "C", "C", "C", "C", "C", "C", "Ti", "Ti", "Ti", "Ti", "Ti", "Ti", "Ti", "Ti", "Ti", "Ti", "Ti", "Ti", "Ti", "Cl", "Cl", "Cl", "Cl", "Cl", "Cl", "Cl", "Cl", "Cl", "Cl", "Cl", "Cl", "Cl"], "positions_A": [[-12.618, -2.055, 26.575], [-12.617, -0.146, 28.23], [-12.617, -0.147, 24.918], [-9.315, -2.051, 26.578], [-9.313, -0.143, 28.23], [-9.318, -0.144, 24.919], [-10.966, 0.808, 26.574], [-10.962, 2.715, 28.229], [-10.961, 2.715, 24.917], [-12.614, 3.668, 26.574], [-12.616, 5.574, 28.23], [-12.61, 5.572, 24.918], [-7.662, 0.81, 26.571], [-7.658, 2.715, 28.227], [-7.656, 2.718, 24.915], [-9.309, 3.668, 26.573], [-9.308, 5.575, 28.23], [-9.303, 5.578, 24.923], [-10.963, 6.527, 26.577], [-10.966, 8.436, 28.231], [-10.965, 8.433, 24.926], [-4.356, 0.806, 26.571], [-4.358, 2.713, 28.228], [-4.354, 2.712, 24.916], [-6.006, 3.669, 26.571], [-6.006, 5.576, 28.229], [-6.003, 5.582, 24.918], [-7.657, 6.533, 26.576], [-7.659, 8.44, 28.231], [-7.661, 8.445, 24.925], [-4.356, 6.532, 26.574], [-4.356, 8.439, 28.23], [-4.354, 8.441, 24.918], [-6.008, 9.395, 26.574], [-6.009, 11.301, 28.228], [-6.01, 11.301, 24.916], [-0.01, 0.001, 21.401], [-0.759, 3.085, 21.399], [-3.053, 0.888, 21.409], [-5.337, -1.326, 21.411], [-7.626, -3.53, 21.399], [-1.52, 6.163, 21.412], [-3.812, 3.965, 21.411], [-6.1, 1.759, 21.411], [-8.38, -0.446, 21.407], [-2.293, 9.245, 21.413], [-4.577, 7.036, 21.412], [-6.871, 4.836, 21.409], [-9.153, 2.639, 21.411], [-8.136, 6.16, 19.728], [-8.893, -2.201, 19.726], [-1.273, 1.323, 19.727], [-3.559, -0.879, 19.733], [-5.844, -3.082, 19.731], [-9.656, 0.88, 19.732], [-2.033, 4.405, 19.73], [-4.321, 2.204, 19.732], [-6.606, -0.001, 19.732], [-0.512, 9.683, 19.732], [-2.796, 7.483, 19.735], [-5.085, 5.282, 19.733], [-7.372, 3.08, 19.733], [-9.404, -3.962, 18.61], [-0.253, 4.843, 18.612], [-2.542, 2.645, 18.613], [-4.827, 0.442, 18.616], [-7.113, -1.761, 18.613], [-1.017, 7.922, 18.616], [-3.305, 5.724, 18.616], [-5.593, 3.523, 18.616], [-7.877, 1.32, 18.615], [-1.781, -0.44, 18.614], [-4.065, 8.804, 18.616], [-6.354, 6.602, 18.614], [-8.643, 4.399, 18.614], [-0.002, 0.001, 17.49], [-0.764, 3.085, 17.489], [-3.051, 0.884, 17.491], [-5.336, -1.318, 17.491], [-7.624, -3.52, 17.489], [-1.526, 6.165, 17.492], [-3.814, 3.965, 17.492], [-6.099, 1.763, 17.492], [-8.385, -0.438, 17.49], [-2.288, 9.245, 17.492], [-4.575, 7.045, 17.492], [-6.863, 4.843, 17.491], [-9.15, 2.642, 17.492], [-8.132, 6.162, 15.818], [-8.894, -2.201, 15.818], [-1.271, 1.32, 15.818], [-3.558, -0.88, 15.818], [-5.845, -3.081, 15.818], [-9.657, 0.88, 15.818], [-2.033, 4.402, 15.818], [-4.32, 2.201, 15.818], [-6.607, 0.0, 15.818], [-0.508, 9.684, 15.818], [-2.795, 7.483, 15.818], [-5.083, 5.282, 15.818], [-7.37, 3.081, 15.818], [0.0, 0.0, 12.596], [-0.762, 3.081, 12.596], [-3.05, 0.88, 12.596], [-5.337, -1.32, 12.596], [-7.624, -3.521, 12.596], [-1.525, 6.162, 12.596], [-3.812, 3.962, 12.596], [-6.099, 1.761, 12.596], [-8.386, -0.44, 12.596], [-2.287, 9.243, 12.596], [-4.574, 7.043, 12.596], [-6.862, 4.842, 12.596], [-9.149, 2.641, 12.596], [-8.132, 6.162, 10.919], [-8.894, -2.201, 10.919], [-1.271, 1.32, 10.919], [-3.558, -0.88, 10.919], [-5.845, -3.081, 10.919], [-9.657, 0.88, 10.919], [-2.033, 4.402, 10.919], [-4.32, 2.201, 10.919], [-6.607, 0.0, 10.919], [-0.508, 9.684, 10.919], [-2.795, 7.483, 10.919], [-5.083, 5.282, 10.919], [-7.37, 3.081, 10.919], [-9.403, -3.962, 9.799], [-0.254, 4.842, 9.799], [-2.541, 2.641, 9.799], [-4.828, 0.44, 9.799], [-7.116, -1.761, 9.799], [-1.016, 7.923, 9.799], [-3.304, 5.722, 9.799], [-5.591, 3.521, 9.799], [-7.878, 1.32, 9.799], [-1.779, -0.44, 9.799], [-4.066, 8.803, 9.799], [-6.353, 6.602, 9.799], [-8.64, 4.402, 9.799], [0.0, 0.0, 8.677], [-0.762, 3.081, 8.677], [-3.05, 0.88, 8.677], [-5.337, -1.32, 8.677], [-7.624, -3.521, 8.677], [-1.525, 6.162, 8.677], [-3.812, 3.962, 8.677], [-6.099, 1.761, 8.677], [-8.386, -0.44, 8.677], [-2.287, 9.243, 8.677], [-4.574, 7.043, 8.677], [-6.862, 4.842, 8.677], [-9.149, 2.641, 8.677], [-8.132, 6.162, 7.0], [-8.894, -2.201, 7.0], [-1.271, 1.32, 7.0], [-3.558, -0.88, 7.0], [-5.845, -3.081, 7.0], [-9.657, 0.88, 7.0], [-2.033, 4.402, 7.0], [-4.32, 2.201, 7.0], [-6.607, 0.0, 7.0], [-0.508, 9.684, 7.0], [-2.795, 7.483, 7.0], [-5.083, 5.282, 7.0], [-7.37, 3.081, 7.0]]}, "structure_after_dft": {"cell_A": [[0.0, 11.444, 0.0], [-9.911, -5.722, 0.0], [0.0, 0.0, 35.231]], "symbols": ["Mo", "Se", "Se", "Mo", "Se", "Se", "Mo", "Se", "Se", "Mo", "Se", "Se", "Mo", "Se", "Se", "Mo", "Se", "Se", "Mo", "Se", "Se", "Mo", "Se", "Se", "Mo", "Se", "Se", "Mo", "Se", "Se", "Mo", "Se", "Se", "Mo", "Se", "Se", "Cl", "Cl", "Cl", "Cl", "Cl", "Cl", "Cl", "Cl", "Cl", "Cl", "Cl", "Cl", "Cl", "Ti", "Ti", "Ti", "Ti", "Ti", "Ti", "Ti", "Ti", "Ti", "Ti", "Ti", "Ti", "Ti", "C", "C", "C", "C", "C", "C", "C", "C", "C", "C", "C", "C", "C", "Ti", "Ti", "Ti", "Ti", "Ti", "Ti", "Ti", "Ti", "Ti", "Ti", "Ti", "Ti", "Ti", "Cl", "Cl", "Cl", "Cl", "Cl", "Cl", "Cl", "Cl", "Cl", "Cl", "Cl", "Cl", "Cl", "Cl", "Cl", "Cl", "Cl", "Cl", "Cl", "Cl", "Cl", "Cl", "Cl", "Cl", "Cl", "Cl", "Ti", "Ti", "Ti", "Ti", "Ti", "Ti", "Ti", "Ti", "Ti", "Ti", "Ti", "Ti", "Ti", "C", "C", "C", "C", "C", "C", "C", "C", "C", "C", "C", "C", "C", "Ti", "Ti", "Ti", "Ti", "Ti", "Ti", "Ti", "Ti", "Ti", "Ti", "Ti", "Ti", "Ti", "Cl", "Cl", "Cl", "Cl", "Cl", "Cl", "Cl", "Cl", "Cl", "Cl", "Cl", "Cl", "Cl"], "positions_A": [[-12.616, -2.052, 26.443], [-12.615, -0.144, 28.099], [-12.617, -0.145, 24.783], [-9.312, -2.049, 26.448], [-9.31, -0.14, 28.1], [-9.317, -0.144, 24.786], [-10.964, 0.809, 26.442], [-10.96, 2.716, 28.099], [-10.96, 2.715, 24.782], [-12.611, 3.67, 26.442], [-12.615, 5.576, 28.1], [-12.608, 5.573, 24.784], [-7.659, 0.811, 26.438], [-7.654, 2.717, 28.095], [-7.656, 2.719, 24.779], [-9.307, 3.669, 26.442], [-9.306, 5.576, 28.102], [-9.302, 5.579, 24.792], [-10.96, 6.528, 26.447], [-10.964, 8.438, 28.102], [-10.963, 8.434, 24.795], [-4.353, 0.808, 26.438], [-4.356, 2.715, 28.096], [-4.353, 2.714, 24.78], [-6.004, 3.672, 26.437], [-6.002, 5.577, 28.099], [-6.002, 5.585, 24.783], [-7.654, 6.534, 26.447], [-7.656, 8.443, 28.103], [-7.659, 8.446, 24.794], [-4.354, 6.534, 26.442], [-4.353, 8.441, 28.099], [-4.353, 8.443, 24.783], [-6.004, 9.397, 26.443], [-6.006, 11.304, 28.097], [-6.008, 11.302, 24.78], [-0.008, 0.004, 21.339], [-0.757, 3.086, 21.336], [-3.051, 0.889, 21.349], [-5.335, -1.325, 21.353], [-7.624, -3.529, 21.337], [-1.518, 6.165, 21.354], [-3.809, 3.966, 21.353], [-6.098, 1.761, 21.357], [-8.377, -0.444, 21.347], [-2.291, 9.247, 21.356], [-4.575, 7.037, 21.355], [-6.868, 4.837, 21.35], [-9.151, 2.641, 21.354], [-8.134, 6.16, 19.664], [-8.892, -2.201, 19.663], [-1.272, 1.323, 19.664], [-3.558, -0.879, 19.67], [-5.843, -3.083, 19.668], [-9.655, 0.88, 19.67], [-2.032, 4.404, 19.668], [-4.32, 2.203, 19.67], [-6.605, -0.0, 19.67], [-0.51, 9.683, 19.669], [-2.795, 7.483, 19.672], [-5.083, 5.282, 19.67], [-7.371, 3.08, 19.67], [-9.403, -3.962, 18.568], [-0.253, 4.843, 18.571], [-2.542, 2.644, 18.571], [-4.827, 0.441, 18.574], [-7.113, -1.761, 18.571], [-1.017, 7.922, 18.574], [-3.304, 5.724, 18.574], [-5.592, 3.522, 18.574], [-7.877, 1.32, 18.574], [-1.78, -0.44, 18.572], [-4.065, 8.803, 18.574], [-6.353, 6.602, 18.572], [-8.642, 4.4, 18.572], [-0.001, -0.001, 17.475], [-0.763, 3.082, 17.475], [-3.05, 0.881, 17.477], [-5.335, -1.32, 17.478], [-7.623, -3.522, 17.475], [-1.525, 6.163, 17.478], [-3.813, 3.963, 17.478], [-6.099, 1.761, 17.478], [-8.385, -0.44, 17.476], [-2.287, 9.243, 17.478], [-4.574, 7.043, 17.478], [-6.862, 4.841, 17.477], [-9.149, 2.64, 17.478], [-8.132, 6.162, 15.796], [-8.894, -2.201, 15.796], [-1.271, 1.32, 15.796], [-3.558, -0.88, 15.796], [-5.845, -3.081, 15.796], [-9.657, 0.88, 15.796], [-2.033, 4.402, 15.796], [-4.32, 2.201, 15.796], [-6.607, 0.0, 15.796], [-0.508, 9.684, 15.796], [-2.795, 7.483, 15.796], [-5.083, 5.282, 15.796], [-7.37, 3.081, 15.796], [0.0, 0.0, 12.687], [-0.762, 3.081, 12.687], [-3.05, 0.88, 12.687], [-5.337, -1.32, 12.687], [-7.624, -3.521, 12.687], [-1.525, 6.162, 12.687], [-3.812, 3.962, 12.687], [-6.099, 1.761, 12.687], [-8.386, -0.44, 12.687], [-2.287, 9.243, 12.687], [-4.574, 7.043, 12.687], [-6.862, 4.842, 12.687], [-9.149, 2.641, 12.687], [-8.132, 6.162, 11.006], [-8.894, -2.201, 11.006], [-1.271, 1.32, 11.006], [-3.558, -0.88, 11.006], [-5.845, -3.081, 11.006], [-9.657, 0.88, 11.006], [-2.033, 4.402, 11.006], [-4.32, 2.201, 11.006], [-6.607, 0.0, 11.006], [-0.508, 9.684, 11.006], [-2.795, 7.483, 11.006], [-5.083, 5.282, 11.006], [-7.37, 3.081, 11.006], [-9.403, -3.962, 9.91], [-0.254, 4.842, 9.91], [-2.541, 2.641, 9.91], [-4.828, 0.44, 9.91], [-7.116, -1.761, 9.91], [-1.016, 7.923, 9.91], [-3.304, 5.722, 9.91], [-5.591, 3.521, 9.91], [-7.878, 1.32, 9.91], [-1.779, -0.44, 9.91], [-4.066, 8.803, 9.91], [-6.353, 6.602, 9.91], [-8.64, 4.402, 9.91], [0.0, 0.0, 8.815], [-0.762, 3.081, 8.815], [-3.05, 0.88, 8.815], [-5.337, -1.32, 8.815], [-7.624, -3.521, 8.815], [-1.525, 6.162, 8.815], [-3.812, 3.962, 8.815], [-6.099, 1.761, 8.815], [-8.386, -0.44, 8.815], [-2.287, 9.243, 8.815], [-4.574, 7.043, 8.815], [-6.862, 4.842, 8.815], [-9.149, 2.641, 8.815], [-8.132, 6.162, 7.133], [-8.894, -2.201, 7.133], [-1.271, 1.32, 7.133], [-3.558, -0.88, 7.133], [-5.845, -3.081, 7.133], [-9.657, 0.88, 7.133], [-2.033, 4.402, 7.133], [-4.32, 2.201, 7.133], [-6.607, 0.0, 7.133], [-0.508, 9.684, 7.133], [-2.795, 7.483, 7.133], [-5.083, 5.282, 7.133], [-7.37, 3.081, 7.133]]}}], "run_times": ["starting structure from the learned potential PET-MAD, 2 runs (13 to 166 atoms): 21 to 69 s each on 16 vCPUs (AMD EPYC, Intel Xeon).", "r²SCAN+rVV10 relaxation in our DFT code (13 atoms): 56 s on 16 vCPUs (AMD EPYC).", "r²SCAN+rVV10 single point in our DFT code (13 atoms): 32 s on 16 vCPUs (Intel Xeon).", "r²SCAN+rVV10 single points on the whole and its two parts in our DFT code (13 atoms): 23 s on 16 vCPUs (Intel Xeon).", "r²SCAN+rVV10 relaxation in our DFT code (166 atoms): 1,521 s on 60 vCPUs (AMD EPYC).", "r²SCAN+rVV10 single point in our DFT code (166 atoms): 270 s on 60 vCPUs (AMD EPYC).", "r²SCAN+rVV10 single points on the whole and its two parts in our DFT code (166 atoms): 274 s on 60 vCPUs (AMD EPYC)."]}